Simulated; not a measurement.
{"formula": "HgGa2Te4", "space_group": "I-4", "property": "lattice thermal conductivity", "of": {"temperature_K": 600}, "method": {"name": "the phonons' Boltzmann equation with three-phonon, four-phonon and isotope scattering, and wave-like tunnelling between branches, on forces from r²SCAN+rVV10", "program": "The DFT code, phono3py 4.13 and FourPhonon 1.3, with our own scripts for the force constants", "known_error": "In our test of r²SCAN near 300 K on 44 crystals that are bonded in three dimensions, it lay typically 13% above single crystals' measured values and 50% above polycrystals', and one in ten was off by a factor of 2."}, "notes": ["The crystal is taken as perfectly ordered, and any mixing of its elements on one kind of site, as in a solid solution, would usually lower the conductivity, and greatly if their masses differ widely.", "The conductivity is a mean over directions, for the perfect lattice as it is at 0 K, whether or not that survives to this temperature.", "The force constants were fitted to the forces in 206 randomly displaced supercells, with Born charges found by perturbation theory with r²SCAN.", "The strongest bonds set the cubic forces' share, which says little of a loosely held atom.", "The carriers' medians are weighted by the heat that each mode carries, and that of the free path needn't be the product of the other two. These medians follow whichever modes still carry the heat, so more scattering can raise them.", "Branches are counted from the lowest at each wavevector.", "The phonons' mesh has 1,694 wavevectors, and a listed mode's share of the heat is that of all its equivalent wavevectors together. The modes nearest Γ also stand for the longer waves that the mesh misses, so their shares, and those of the lowest frequencies, depend on the mesh. The four-phonon rates are sampled at random, so the lifetime and share of a mode that is scattered mostly that way can be far off.", "Tunnelling between branches is in the conductivity, and is left out of the shares of the heat and of the medians.", "Wavevectors q are in the reciprocal axes of the conventional cell.", "The values leave out spin–orbit coupling.", "The remaining notes are on the crystal's structure and ground state.", "Without spin–orbit coupling, a narrow gap in r²SCAN+rVV10 of a compound of Sb, Te, Hg or Tl can be too wide as well as too narrow.", "With spin–orbit coupling a gap in r²SCAN+rVV10 is usually too narrow, so it needn't be nearer the real one than the gap without."], "values": {"conductivity_W_per_m_K": 0.9, "conductivity_by_axis_W_per_m_K": {"a": 0.91, "b": 0.91, "c": 0.89}, "isotopically_pure_conductivity_W_per_m_K": 0.91, "conductivity_in_100_nm_grains_W_per_m_K": 0.61, "conductivity_by_axis_within_one_100_nm_grain_W_per_m_K": {"a": 0.62, "b": 0.62, "c": 0.6}, "frequency_below_which_heat_is_carried_in_100_nm_grains_cm-1": {"50%": 26, "90%": 65}, "percent_of_heat_by_the_lowest_three_branches_in_100_nm_grains": 78, "lattice_thermal_diffusivity_mm2_per_s": 0.7, "isochoric_heat_capacity_MJ_per_m3_K": 1.29, "heat_carriers": {"median_free_path_nm": 36, "median_speed_km_per_s": 1.6, "median_lifetime_ps": 20, "percent_of_heat_capacity_that_carries_half_the_heat": 0.43}, "frequency_below_which_heat_is_carried_cm-1": {"50%": 20, "90%": 54}, "percent_of_heat_by_frequency_cm-1": {"0 to 10": 16, "10 to 20": 35, "20 to 30": 22, "30 to 40": 12, "40 to 50": 3, "50 to 60": 4, "60 to 70": 2, "70 to 80": 1, "over 80": 4}, "percent_of_heat_by_branch": {"1": 33, "2": 28, "3": 25, "4": 2, "5": 2, "6": 4, "7 to 21": 7}, "modes_that_carry_the_most_heat": [{"branch": 3, "at": "q = (1/11, 0, 0)", "equivalent_wavevectors": 4, "frequency_cm-1": 14, "speed_km_per_s": 2.7, "lifetime_ps": 68, "percent_of_heat": 5.3}, {"branch": 1, "at": "q = (1/11, 0, 1/7)", "equivalent_wavevectors": 8, "frequency_cm-1": 8, "speed_km_per_s": 1.4, "lifetime_ps": 130, "percent_of_heat": 4.0}, {"branch": 1, "at": "q = (1/11, 0, 0)", "equivalent_wavevectors": 4, "frequency_cm-1": 9, "speed_km_per_s": 1.8, "lifetime_ps": 110, "percent_of_heat": 3.6}, {"branch": 3, "at": "q = (1/11, 0, 1/7)", "equivalent_wavevectors": 8, "frequency_cm-1": 20, "speed_km_per_s": 2.9, "lifetime_ps": 25, "percent_of_heat": 3.6}, {"branch": 3, "at": "q = (0, 0, 1/7)", "equivalent_wavevectors": 2, "frequency_cm-1": 11, "speed_km_per_s": 2.8, "lifetime_ps": 110, "percent_of_heat": 3.4}, {"branch": 2, "at": "q = (1/11, 0, 0)", "equivalent_wavevectors": 4, "frequency_cm-1": 10, "speed_km_per_s": 1.9, "lifetime_ps": 80, "percent_of_heat": 3.1}, {"branch": 2, "at": "q = (1/11, 0, 1/7)", "equivalent_wavevectors": 8, "frequency_cm-1": 13, "speed_km_per_s": 1.9, "lifetime_ps": 42, "percent_of_heat": 2.7}, {"branch": 1, "at": "q = (1/11, 1/11, 1/7)", "equivalent_wavevectors": 8, "frequency_cm-1": 12, "speed_km_per_s": 1.6, "lifetime_ps": 60, "percent_of_heat": 2.3}], "heat_capacity_weighted_anharmonic_linewidth_percent_of_frequency": 3.5, "that_linewidth_without_four_phonon_scattering_percent": 2.1, "cubic_forces_at_classical_thermal_displacements_percent_of_harmonic": 29, "four_phonon_percent_of_heat_carrying_phonons_scattering": 21, "tunnelling_percent_of_conductivity": 8}, "structure": {"cell": {"a": 6.147, "c": 11.787}, "sites": [["Hg", "2a", 0, 0, 0], ["Ga", "2b", 0, 0, 0.5], ["Ga", "2c", 0, 0.5, 0.25], ["Te", "8g", 0.2223, 0.2491, 0.6392]], "relaxed_in": "r²SCAN+rVV10", "starting_structure": "a calculated one from the Materials Project"}, "ground_state": {"method": "r²SCAN+rVV10", "program": "dft", "energy_above_hull_meV_per_atom": 0, "magnetic_order": "none"}, "notes_on_the_results": {"notes": ["The conductivity would be 31% higher without four-phonon scattering, and unchanged in the relaxation-time approximation.", "Our own correction for the longest sound waves, which phono3py's mesh samples poorly, gives 14% of the conductivity.", "The grains' walls are taken to scatter every phonon. The conductivity in grains includes 0.07 W/(m K) of tunnelling, which was calculated again with the walls' scattering added to the modes' widths. The values by axis within one grain include tunnelling.", "Tunnelling isn't calculated again for the mean values without four-phonon scattering and with one isotope of each element, but is held at 0.07 W/(m K).", "By the fitted force constants, the lowest optical mode at Γ is 41 cm⁻¹, moving the atoms mostly perpendicular to c, with 45% of its kinetic energy on Hg and 45% on Te; and the lowest mode of the waves that double the cell, at q = (1/2, 1/2, 0), is 28 cm⁻¹, with 46% of its kinetic energy on Te, 42% on Hg and 12% on Ga. Under 40 cm⁻¹ the fit can be off by tens of cm⁻¹, and can hide a weak instability. A mode can be low because its atoms are heavy, so these shares needn't show which atom is held most loosely.", "A separate calculation of its harmonic spectrum, by frozen waves, found no imaginary mode at its own wavevectors."]}, "run_times": {"this_property": ["Drawing of randomly displaced supercells: 2 s on 4 vCPUs (AMD EPYC).", "r²SCAN+rVV10 single point, 156 runs: from 8 s (35 atoms, 6 k-points) to 29 s (35 atoms, 12 k-points) on 16 vCPUs (AMD EPYC), summing to 31 min.", "r²SCAN+rVV10 single point, 54 runs (21 atoms): from 16 s (9 k-points) to 27 s (12 k-points) on 4 vCPUs (AMD EPYC), summing to 19 min.", "r²SCAN DFPT permittivity and Born charges with their ground state (7 atoms, 5×5×5 k-mesh, 7×7×7 k-mesh for the density and further k-points of its own for the field's response): 52 s on 16 vCPUs (AMD EPYC).", "phono3py and FourPhonon, phonon Boltzmann transport with three-phonon scattering and randomly sampled four-phonon processes, after a fit of force constants to given forces (7 atoms, 1,694 three-phonon q-points): 4.0 min on 16 vCPUs (Intel Xeon).", "Together these used 11 vCPU-hours."]}}